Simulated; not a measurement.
{"formula": "Ra4LuMn3O12", "space_group": "R-3m", "property": "magnetic ground state among collinear orders", "method": {"name": "r²SCAN+U (U = 1.7 eV on Mn)", "program": "dft", "known_error": "On oxides and halides with a U in our tests, it told rightly whether a magnet has a net moment or is an antiferromagnet in 158 of 184, missed measured ordered moments by 0.3 μB on average, and gave an order to 10 of 11 that really have none."}, "notes": ["The moments are spins alone, and a site's is that within a sphere whose radius is about 0.4 of its atom's shortest bond.", "A label such as Mn1 counts that element's sites, in the structure's order.", "The values with spin–orbit coupling rest on a further run, with no atom moved and the spins started along c. All the others leave it out.", "The polarisation is averaged over about 0.1 eV.", "Moments that are too large can reverse the polarisation's sign, as they do in iron.", "Nearly all the compounds of Ra from which the hull is built are copies of like elements' compounds, so a missing competing phase is likelier than usual."], "caution": "Some of these results are doubtful; see the notes after them.", "structure": {"cell": {"a": 5.883, "c": 28.521}, "sites": [["Ra", "6c", 0, 0, 0.1297], ["Ra", "6c", 0, 0, 0.2852], ["Lu", "3a", 0, 0, 0], ["Mn", "3b", 0, 0, 0.5], ["Mn", "6c", 0, 0, 0.4101], ["O", "18h", 0.1427, 0.8573, 0.4573], ["O", "18h", 0.1563, 0.8437, 0.6232]], "relaxed_in": "r²SCAN+U (U = 1.7 eV on Mn)", "starting_structure": "a guess, made by putting other elements into another crystal's structure, with its cell estimated from like compounds, by learned potentials and a fit to DFT's volumes"}, "values": {"magnetic_order": "ferromagnetic", "kind_of_order_is_decided_in_this_method": false, "net_moment_μB_per_formula_unit": 8.01, "magnetisation_T": 0.33, "site_moments_μB": {"Lu": -0.03, "Mn1": 2.54, "Mn2": 2.5, "O1": -0.07, "O2": -0.05}, "spin_polarisation_at_fermi_level_percent": 92, "with_spin_orbit": {"sizes_of_spin_moments_μB": {"Mn": 2.52}, "net_spin_moment_μB_per_formula_unit": 8.02}, "without_it_on_the_same_k_points": {"sizes_of_spin_moments_μB": {"Mn": 2.51}, "net_spin_moment_μB_per_formula_unit": 8.01}, "list_of_orders": [{"order": "parallel spins", "energy_meV_per_magnetic_atom": 0}, {"order": "spins opposed in all of the Mn1–Mn2 pairs at 2.56 Å and none of the Mn2–Mn2 pairs at 5.54 Å", "energy_meV_per_magnetic_atom": 4.6}, {"order": "spins opposed in half of the Mn1–Mn2 pairs at 2.56 Å and none of the Mn2–Mn2 pairs at 5.54 Å", "energy_meV_per_magnetic_atom": 6.9}]}, "ground_state": {"method": "r²SCAN+U", "program": "dft", "energy_above_hull_meV_per_atom": 1}, "notes_on_the_results": {"notes": ["By their coarse meshes of k-points, the list's energies can be several meV off.", "The magnetic order is undecided, since the lowest states are too close to rank with confidence. One of them has a net moment of 2.0 μB per formula unit, and the values are for another.", "This is the lowest state found from 22 collinear starts. The list's distances and energies, per Mn, are from rougher runs with fewer k-points, on the structure relaxed from parallel spins. With the two compared states relaxed and with the full k-points, the best other state lies 2.6 meV per Mn higher. The list leaves out further states, from +9.3 up.", "The electrons with a U may settle in several states, and this is the lowest that a search found in this cell.", "The ground state's Fermi level lies about 0.2 eV below a gap of about 2.4 eV, with 1 hole between them for every 20 atoms. A functional without exact exchange, or a high symmetry, can spread out a carrier that the real crystal traps. The minority spin has a gap of 2.75 eV, with the Fermi level within 0.05 eV of its lower edge.", "The crystal comes out as a metal with its U, which suits insulators: a U favours moments, and an order of charges or orbitals that would open a gap can be missed."]}}